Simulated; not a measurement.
{"title": "O in place of C, by its depth in H-covered 3C-SiC(001)-2×1", "sort": "surface segregation", "process": "epitaxy on 3C-SiC from the vapour, or its doping, pretreatment or contamination", "equation": "O (deep) + C (shallow) → O (shallow) + C (deep)", "surface": "H-covered 3C-SiC(001)-2×1: rows of dimers, eight to a cell, on the face that ends in Si. Each dangling bond bears H.", "series": [{"series": "surface segregation, as the dopant changes (its sublattice: C sites; crystal: 3C-SiC; face: (001)-2×1; cover: H)", "what_changes": "the dopant", "here": "O"}], "method": {"slab": "The slab has 14 atomic layers, and was built at the bulk's r²SCAN+rVV10 lattice constants. Its lowest two layers are held, as is the underside's ending of H. The top's reconstruction and cover were chosen, and weren't tested against others. The dopant was relaxed from the lattice's sites, and from those with four neighbours in the lattice also with one bond stretched. No other form, such as an interstitial, was searched for. For this record DFT relaxed all but the 64 held atoms of the slab's 272 (Si₁₁₂C₁₁₁H₄₈O), in a periodic cell of 12.31 by 12.31 Å at 90° (1.52 nm²) that is 30 Å high.", "dft": "Plane-wave PAW DFT in our DFT code, with a cutoff of 540 eV (around which the plane waves fade out), a 2×2 mesh of k-points shifted from Γ by 0.5 and 0.5 of a step, Gaussian smearing of 0.02 eV and a dipole correction. Structures were converged on r²SCAN+rVV10's own forces, to 0.03 eV/Å unless a doubt says otherwise, by our optimiser, in which a learned potential only chooses the next point. Each energy is then a single point with a search for lower electronic states, magnetic ones included. The values in HSE06-D3(BJ), rev-vdW-DF2 and RPBE are such single points on r²SCAN+rVV10's structures, and not those methods' own minima or saddles. RPBE has no dispersion term, so can put a state that dispersion binds, as it does a large adsorbed molecule, far too high.", "search": "Each slab was relaxed by DFT from the built lattice, with no search for rebuilt forms, so a lower form may exist."}, "known_errors": ["This sort of step missed our check against measurements. Against 6 measured segregation enthalpies on Si(001) and Ge(001), r²SCAN+rVV10 was off by 0.29 eV on average (53% of their mean size), and too low in 4. On the same structures the error was 0.30 eV (53%) in HSE06-D3(BJ), 0.26 eV (47%) in rev-vdW-DF2, 0.28 eV (51%) in RPBE. Of 9 differences over 0.3 eV between those cases, r²SCAN+rVV10 had the right sign in 8, and was off by 0.39 eV (72%) on average. The references are all one laboratory's, from growth that may not have reached equilibrium, and no compound was checked.", "On our structures, mostly of non-metals, VASP's single points repeated 133 of r²SCAN+rVV10's barriers to 0.008 eV on average (1% of their mean size), and 159 reaction energies to 0.012 eV (1%). A finer k-mesh moved such values by under 0.01 eV on average (under 1%), and by 0.17 eV at most.", "Segregation energies can depend more on the k-mesh than that average, where the dopant gives a carrier. A dopant can also give its carrier to the surface's own states, and its energy then needn't have levelled off by the deep reference's layer.", "Energies are electronic ones, extrapolated to no smearing, with no zero-point, thermal or entropy terms and no spin–orbit coupling. They hold for this slab and coverage, and the slab's size wasn't varied for this case."], "doubts": ["Some of these results are doubtful; see the notes after them."], "values": [{"quantity": "segregation energy to the second atomic layer", "definition": "The neutral slab's energy with the O atom there, less that with it in the eighth atomic layer, so it's negative where the shallower site is favoured. There is one O atom to 152 Å² of the face, so neither state is the dilute bulk's. Where a layer has several such sites, the lowest counts.", "eV": {"r²SCAN+rVV10": -0.86, "HSE06-D3(BJ)": -0.94, "rev-vdW-DF2": -0.67, "RPBE": -0.58}, "agreement": "The slab's 3 methods with dispersion agree on the sign, and span 0.27 eV, or 31% of r²SCAN+rVV10's value. RPBE, without dispersion, has the same sign as r²SCAN+rVV10."}, {"quantity": "segregation energy to the fourth atomic layer (between the dimer rows)", "definition": "As for the value before, at this site.", "eV": {"r²SCAN+rVV10": 0.05, "HSE06-D3(BJ)": 0.05, "rev-vdW-DF2": 0.09, "RPBE": 0.09}, "agreement": "The slab's 3 methods with dispersion agree on the sign, and span 0.04 eV. RPBE, without dispersion, has the same sign as r²SCAN+rVV10."}, {"quantity": "segregation energy to the fourth atomic layer (under a dimer row)", "definition": "As for the value before, at this site.", "eV": {"r²SCAN+rVV10": 0.17, "HSE06-D3(BJ)": 0.15, "rev-vdW-DF2": 0.23, "RPBE": 0.22}, "agreement": "The slab's 3 methods with dispersion agree on the sign, and span 0.08 eV, or 47% of r²SCAN+rVV10's value. RPBE, without dispersion, has the same sign as r²SCAN+rVV10."}, {"quantity": "segregation energy to the sixth atomic layer", "definition": "As for the value before, at this site.", "eV": {"r²SCAN+rVV10": -0.06, "HSE06-D3(BJ)": -0.06, "rev-vdW-DF2": -0.05, "RPBE": -0.05}, "agreement": "The slab's 3 methods with dispersion agree on the sign, and span 0.01 eV. RPBE, without dispersion, has the same sign as r²SCAN+rVV10."}], "notes": ["HSE06-D3(BJ)'s values are less sure, since the program warned of the state “O in the second atomic layer” (dispersion reference change)."], "states": {"about": "All of these are r²SCAN+rVV10's, unless a key names another method. An atom's number is its place in the cell, and a bonded neighbour is any atom within about 1.3 times the sum of the covalent radii, which at a saddle can be a mere contact. Bader's charges are left out where their basins were doubtful, and on a slab with covalent bonds between like atoms, where their signs can mislead. Löwdin's are on another scale, and are too positive by the electrons that their orbitals miss, as their mean shows. A slab's gap and edges are those of the whole thin slab at its k-points, surface states and underside included, so they aren't the material's own. Those points omit Γ, so they can overstate even the slab's gap, and serve only to compare states. The dipole is the whole cell's, and is positive where its positive end is on top.", "each": [{"state": "O in the second atomic layer", "formula": "Si₁₁₂C₁₁₁H₄₈O", "forms_relaxed_by_dft": 2, "bonded_neighbours_Å": {"O23": "Si39 1.80, Si38 1.80, Si7 1.81"}, "loewdin_charges_e": {"O23": -0.71, "mean of all atoms": 0.04}, "gap_eV": {"r²SCAN+rVV10": 1.06, "HSE06-D3(BJ)": 1.48}, "band_edges_from_the_vacuum_eV": {"r²SCAN+rVV10": {"highest_filled": -4.62, "lowest_empty": -3.56}, "HSE06-D3(BJ)": {"highest_filled": -4.84, "lowest_empty": -3.37}}, "dipole_e_Å": -1.11, "positions_Å": "Si7 6.47 3.13 20.71; O23 6.19 4.39 19.44; Si38 4.59 4.59 18.64; Si39 7.73 4.62 18.55"}, {"state": "O in the fourth atomic layer (between the dimer rows)", "formula": "Si₁₁₂C₁₁₁H₄₈O", "forms_relaxed_by_dft": 2, "bonded_neighbours_Å": {"O58": "Si42 1.87, Si38 1.87, Si74 1.89"}, "loewdin_charges_e": {"O58": -0.73, "mean of all atoms": 0.04}, "gap_eV": {"r²SCAN+rVV10": 0.51, "HSE06-D3(BJ)": 0.66}, "band_edges_from_the_vacuum_eV": {"r²SCAN+rVV10": {"highest_filled": -3.59, "lowest_empty": -3.08}, "HSE06-D3(BJ)": {"highest_filled": -3.53, "lowest_empty": -2.87}}, "dipole_e_Å": -0.66, "positions_Å": "Si38 4.56 4.57 18.78; Si42 4.56 7.74 18.78; O58 4.36 6.16 17.80; Si74 3.01 6.16 16.48"}, {"state": "O in the fourth atomic layer (under a dimer row)", "formula": "Si₁₁₂C₁₁₁H₄₈O", "forms_relaxed_by_dft": 2, "bonded_neighbours_Å": {"O59": "Si43 1.85, Si39 1.85, Si76 1.87"}, "loewdin_charges_e": {"O59": -0.73, "mean of all atoms": 0.04}, "gap_eV": {"r²SCAN+rVV10": 0.55, "HSE06-D3(BJ)": 0.7}, "band_edges_from_the_vacuum_eV": {"r²SCAN+rVV10": {"highest_filled": -3.62, "lowest_empty": -3.07}, "HSE06-D3(BJ)": {"highest_filled": -3.55, "lowest_empty": -2.86}}, "dipole_e_Å": -0.66, "positions_Å": "Si39 7.75 4.58 18.66; Si43 7.75 7.74 18.66; O59 7.94 6.16 17.71; Si76 9.35 6.16 16.48"}, {"state": "O in the sixth atomic layer", "formula": "Si₁₁₂C₁₁₁H₄₈O", "forms_relaxed_by_dft": 2, "bonded_neighbours_Å": {"O87": "Si102 1.88, Si71 1.88, Si75 1.88"}, "loewdin_charges_e": {"O87": -0.73, "mean of all atoms": 0.04}, "gap_eV": {"r²SCAN+rVV10": 0.53, "HSE06-D3(BJ)": 0.67}, "band_edges_from_the_vacuum_eV": {"r²SCAN+rVV10": {"highest_filled": -3.73, "lowest_empty": -3.2}, "HSE06-D3(BJ)": {"highest_filled": -3.65, "lowest_empty": -2.98}}, "dipole_e_Å": -0.78, "positions_Å": "Si71 6.09 3.02 16.55; Si75 6.09 6.21 16.55; O87 5.92 4.62 15.56; Si102 4.53 4.62 14.30"}, {"state": "O in the eighth atomic layer", "formula": "Si₁₁₂C₁₁₁H₄₈O", "forms_relaxed_by_dft": 4, "bonded_neighbours_Å": {"O123": "Si139 1.89, Si140 1.89, Si103 1.90"}, "loewdin_charges_e": {"O123": -0.73, "mean of all atoms": 0.04}, "gap_eV": {"r²SCAN+rVV10": 0.49, "HSE06-D3(BJ)": 0.64}, "band_edges_from_the_vacuum_eV": {"r²SCAN+rVV10": {"highest_filled": -3.8, "lowest_empty": -3.31}, "HSE06-D3(BJ)": {"highest_filled": -3.73, "lowest_empty": -3.1}}, "dipole_e_Å": -0.96, "positions_Å": "Si103 7.69 4.54 14.34; O123 7.69 5.96 13.09; Si139 6.10 6.13 12.08; Si140 9.29 6.13 12.08"}]}, "notes_on_the_results": {"doubts": ["As DFT relaxed the state “O in the fourth atomic layer (between the dimer rows)”, O58–Si75 parted.", "As DFT relaxed the state “O in the fourth atomic layer (under a dimer row)”, O59–Si75 parted.", "As DFT relaxed the state “O in the sixth atomic layer”, O87–Si103 parted.", "The slab is bonded otherwise in the state “O in the second atomic layer” than in “O in the eighth atomic layer” (Si107–C123 formed, and Si11–O23 parted), so the energy between them includes that rebuilding.", "The slab is bonded otherwise in the state “O in the fourth atomic layer (between the dimer rows)” than in “O in the eighth atomic layer” (Si107–C123 formed, and O58–Si75 parted), so the energy between them includes that rebuilding.", "The slab is bonded otherwise in the state “O in the fourth atomic layer (under a dimer row)” than in “O in the eighth atomic layer” (Si107–C123 formed, and O59–Si75 parted), so the energy between them includes that rebuilding.", "The slab is bonded otherwise in the state “O in the sixth atomic layer” than in “O in the eighth atomic layer” (Si107–C123 formed, and O87–Si103 parted), so the energy between them includes that rebuilding."]}, "run_times": ["r²SCAN+rVV10 relaxation in our DFT code, with the learned potential PET-MAD choosing the steps, 12 runs (272 atoms): 280 to 1,045 s each on 16 vCPUs (AMD EPYC 9755).", "r²SCAN+rVV10 single point in our DFT code, with a search for lower electronic states, 12 runs (272 atoms): 652 to 1,031 s each on 16 vCPUs (AMD EPYC 9755).", "rev-vdW-DF2 single point in our DFT code, with a search for lower electronic states, 5 runs (272 atoms): 552 to 659 s each on 16 vCPUs (AMD EPYC 9755).", "RPBE single point in our DFT code, with a search for lower electronic states, 5 runs (272 atoms): 493 to 679 s each on 16 vCPUs (AMD EPYC 9755).", "a run of our DFT code that needed more memory, 3 runs (272 atoms): 724 to 899 s each on 16 vCPUs (AMD EPYC 9755).", "HSE06-D3(BJ) single point in our DFT code, with a search for lower electronic states, 5 runs (272 atoms): 33 to 36 s each on one H100."]}